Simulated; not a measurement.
{"material": "AuSn₂ with Pt on 4 of 8 Au sites and Zn on 3 of 16 Sn sites", "family": "alloyed compounds of solder joints and wire bonds", "design": {"compound": "AuSn2", "pad_additive": "Pt", "pad_percent": 50, "solder_additive": "Zn", "solder_percent": 20}, "formula": "Au4Pt4Sn13Zn3", "started_from": "a measured structure of the plain compound (Zeitschrift für Naturforschung B 61, 108, 2006; Crystallography Open Database 7209398)", "space_group_of_that_start": "Pbca", "method": "r²SCAN, at 0 K, with the cell and atoms relaxed and without spin–orbit coupling", "check_against_measurements": {"summary": "For plain compounds the change of volume passed its check against diffraction, where differences between two missed by 1.6 percentage points (root mean square, 106 crystals), or 2.1 for those of Fe and Co (19). So did an additive's effect on it in alloys without Fe or Co, missing by 0.8 in 10 series. The heat was compared with calorimetry on 52 crystals, and on 11 additions, whose effects it missed by 3.7 kJ for each mole of atoms, against a bar of 2.5, and the energy above rivals is unchecked.", "properties": {"change of volume": {"bar": "missed, with an error in an additive's effect of 1.01 percentage points in alloys with Fe or Co, the only ones that missed, against a bar of 1 and 1.7 for predicting no change", "least_change_taken_as_resolved": "2.2 percentage points"}, "heat of reaction": {"bar": "missed, with an error in a change of 11 kJ for each mole of atoms, against a bar of 8 and 27 for predicting no change", "least_change_taken_as_resolved": "11.1 kJ/mol of atoms"}}}, "warnings": "The compound is in the lowest of the ordered structures that were tried, which isn't always the one that is known, and it may form only when hot or under pressure. Most measured compounds of Cu, Ni, Fe and Co give out more heat than is calculated, so a positive heat needn't mean that one doesn't form. The rivals are the elements and a list of binary compounds, calculated in the same way, with no solid solutions or ternary compounds. Phonons aren't tested.", "volume_change_on_forming_from_the_solid_elements_percent": 2.09, "heat_of_formation_kJ_per_mole_of_atoms": -28.1, "energy_above_its_rivals_kJ_per_mole_of_atoms": 5.76, "rivals_lowest_mixture_by_shares_of_the_atoms": {"AuSn2": 0.313, "AuZn": 0.063, "AuZn3": 0.125, "PtSn2": 0.5}, "largest_move_of_an_atom_on_relaxing_angstrom": 0.39, "largest_strain_of_the_cells_shape_percent": 4.7, "passes_the_test_of_stability": false, "test_of_stability": "On relaxing, no atom moves by over 0.6 Å and the cell's shape strains by at most 12%. The crystal also lies at most 5 kJ for each mole of atoms above its rivals, or, if the compound without additives already lies above its own rivals, at most 5 kJ more than that.", "volume_cubic_angstrom_per_atom": 22.669, "density_g_per_cm3": 10.095, "structure_before_relaxing": {"cell_angstrom": [[6.7932, 0.0, 0.0], [0.0, 6.9044, 0.0], [0.0, 0.0, 11.5941]], "symbols": ["Au", "Au", "Pt", "Pt", "Au", "Au", "Pt", "Pt", "Sn", "Sn", "Sn", "Sn", "Sn", "Sn", "Sn", "Sn", "Sn", "Sn", "Sn", "Zn", "Sn", "Sn", "Zn", "Zn"], "fractional_positions": [[0.0118, 0.1081, 0.1165], [0.9882, 0.8919, 0.8835], [0.4882, 0.8919, 0.6165], [0.5118, 0.1081, 0.3835], [0.5118, 0.3919, 0.8835], [0.4882, 0.6081, 0.1165], [0.9882, 0.6081, 0.3835], [0.0118, 0.3919, 0.6165], [0.1291, 0.0278, 0.6723], [0.8709, 0.9722, 0.3277], [0.3709, 0.9722, 0.1723], [0.6291, 0.0278, 0.8277], [0.6291, 0.4722, 0.3277], [0.3709, 0.5278, 0.6723], [0.8709, 0.5278, 0.8277], [0.1291, 0.4722, 0.1723], [0.1474, 0.2488, 0.4106], [0.8526, 0.7512, 0.5894], [0.3526, 0.7512, 0.9106], [0.6474, 0.2488, 0.0894], [0.6474, 0.2512, 0.5894], [0.3526, 0.7488, 0.4106], [0.8526, 0.7488, 0.0894], [0.1474, 0.2512, 0.9106]]}, "structure_after_relaxing": {"cell_angstrom": [[6.5339, -0.0034, 0.0091], [-0.0044, 6.9179, -0.1364], [0.0178, -0.2282, 12.0409]], "symbols": ["Au", "Au", "Pt", "Pt", "Au", "Au", "Pt", "Pt", "Sn", "Sn", "Sn", "Sn", "Sn", "Sn", "Sn", "Sn", "Sn", "Sn", "Sn", "Zn", "Sn", "Sn", "Zn", "Zn"], "fractional_positions": [[0.00904, 0.08855, 0.11643], [0.97919, 0.90906, 0.8872], [0.48868, 0.91633, 0.61288], [0.50852, 0.08562, 0.38642], [0.50909, 0.39868, 0.88125], [0.49065, 0.5819, 0.12033], [0.98863, 0.58225, 0.3861], [0.00784, 0.41549, 0.61537], [0.12297, 0.06467, 0.68435], [0.87466, 0.93265, 0.31709], [0.41832, 0.99714, 0.17542], [0.60595, 0.02732, 0.81841], [0.62223, 0.43649, 0.31782], [0.37337, 0.56491, 0.67914], [0.91742, 0.5104, 0.82713], [0.07911, 0.48222, 0.17447], [0.13503, 0.23064, 0.42461], [0.86176, 0.7679, 0.57555], [0.35156, 0.75891, 0.93496], [0.66464, 0.24848, 0.05809], [0.6377, 0.26891, 0.57584], [0.35979, 0.73257, 0.42339], [0.83972, 0.74959, 0.06825], [0.15413, 0.24931, 0.93949]]}, "additives_sites": "One ordered arrangement, the lowest that the learned potential PET-MAD found on relaxing candidates. It also gave the starting volume.", "run_times": ["search of arrangements with the learned potential PET-MAD (24 atoms): 184 s on 16 vCPUs (AMD EPYC).", "r²SCAN relaxation of the cell (24 atoms): 2,063 s on 16 vCPUs (Intel Xeon).", "r²SCAN relaxation of the cell (24 atoms): 953 s on 60 vCPUs (Intel Xeon).", "r²SCAN bands in the DFT code (24 atoms): 101 s on 60 vCPUs (Intel Xeon)."]}